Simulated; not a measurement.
{"property": "formation energy and charge levels of a defect in a 2D semiconductor or insulator", "host": "monolayer SnS₂ (1T)", "formula": "SnS2", "defect": "an interstitial of Sn inside the layer", "symbol": "Sn_i", "series": ["Interstitials in monolayer SnS₂, with what is put in changing", "Monolayers with Sn as an interstitial, with the host changing"], "method": "Plane-wave PAW DFT in our DFT code, on a free-standing monolayer that repeats only in its plane, with no symmetry and no vibrations. r²SCAN+rVV10 made 75 rough relaxations in a cell of 36 sites at one k-point, from different sites, remade bonds, random moves and net spins, and from the lowest neutral shapes among 120 relaxations in the learned potential PET-MAD and in another. r²SCAN+rVV10 relaxed the lowest few at each charge in the main cell of 108 sites at Γ, and HSE06, which has no dispersion here, relaxed the lowest few of those, and each charge's shape at the next. r²SCAN+rVV10 also tried HSE06's lowest. rev-vdW-DF2 relaxed only r²SCAN+rVV10's lowest, or failing that HSE06's. Each of these three functionals has its own lattice, which is held. Forces were brought under 0.025 eV/Å. The charges from −2 to +2 were tried. The screened hybrid is a single point on HSE06's structure. It is r²SCAN with a share of exact exchange that follows the sheet's calculated screening, from 13% at short range to 100% at long range. Spin–orbit coupling is only in the values that name it, which are single points with any moment along the normal. Each listed charge's lowest state in the main cell was tested by our DFT code's search for lower electronic states. A charged cell is corrected to a lone defect by our own form of the dielectric-slab correction (after Komsa and others, Phys. Rev. X 4, 031044), with r²SCAN+rVV10's static polarisabilities and the far atoms' potentials.", "lab_check_and_known_error": "This kind missed its lab check for levels, sites and ionisation energies, and passed it for the type of doping. The levels were measured by tunnelling in Mo and W dichalcogenides on substrates, while these sheets are free, and are themselves uncertain by 0.1 to 0.35 eV. With spin–orbit shifts added, HSE06's one-electron levels missed 21 measured depths by 0.30 eV on average (14% of the gap, against a mark of 10%), mostly by being shallower, and ordered 87% of clearly different pairs rightly. Its charge transition levels missed 12 by 0.29 eV (15%), the screened hybrid's by 0.27 (14%), and both ordered only 55% rightly. HSE06 had the measured type of doping in 24 of 26 cases, and the site, shape or spin in 10 of 14, some of them measured on thicker crystals, and two hosts' ionisation energies missed by 3% on average. Before doubtful measurements were set aside those were 25 of 29, 10 of 15 and, for three hosts, 6%. No formation energy was checked against a measurement. In r²SCAN+rVV10, and mostly in Mo and W dichalcogenides, a cell about twice as large moved formation energies and levels by 0.02 eV on average (under 1% of the mean energy or gap), though a shallow carrier's can move by 0.2. In that functional VASP repeated 49 formation energies to 0.02 eV on average (0.7% of their mean size), and 99 levels to under 0.01 eV (0.3% of the gap). In 59 cases from across this kind, a search with three times the starts found an HSE06 state that was over 0.1 eV lower (4% of a typical gap) at 10 of 195 charges, by up to 0.85 eV, though at none in a Mo or W dichalcogenide.", "definitions": "A defect counts as named while its guests stay near their sites and no other atom leaves its own by most of a bond. Other defects of the same atoms, such as swaps, weren't searched in full. Charge transition levels are thermodynamic, between the lowest shapes and spins found at each charge, and include the weakly screened energy of charging a sheet in vacuum. Of the band gaps, only the screened hybrid's and G₀W₀'s have that energy too, so a level just beyond another method's edge (a negative depth) can be inside a free sheet's gap. The screened hybrid's depths can be a few tenths of an eV too large, as its gap is mostly wider than G₀W₀'s and lacks spin–orbit coupling. A substrate or a dielectric would narrow the gap, and make donors and acceptors shallower. A carrier spreads over the cell if its mean weight on the outer half of the atoms is over 60% of that on all. A charge that is only such a carrier isn't counted, and a method that doesn't hold a charge has no value for its levels. A defect that is positive at mid-gap acts as a donor, and one that is negative as an acceptor, while a neutral one may still be a deep trap. There two charges are given where a level lies within 0.1 eV, and a neutral defect's spread carrier counts as given up. The screening length is 2π times the in-plane polarisability. One-electron levels are Kohn–Sham eigenvalues above that method's valence band, aligned by the far atoms with no charge correction. They're among the ten bands on either side of the last filled one, less those that spread over the cell. Without spin or spin–orbit coupling each holds two electrons. HSE06's solid reservoirs have r²SCAN+rVV10's cells, which are scaled to its own minimum unless they hold layers, chains or molecules. In a limit that is rich in one of the host's elements, the monolayer sets the other's, and no further compound is considered. A method in which the monolayer is unstable against its elements has no such limits. Heights count from the bent sheet, and nearest atoms are in Å from the defect's middle, with z along the normal. Moments are Hirshfeld's. A small v is a vacancy.", "notes": ["In HSE06 and r²SCAN+rVV10 neutral Sn_i is metastable, since the same atoms are lower as another defect, which is described at the end. No barrier between them was calculated, and no other neutral value is of that form.", "Sn_i(+1) is counted, in r²SCAN+rVV10 and the runs that start from it, with another shape. There: One Sn lies 1.34 Å along the normal from a site of Sn, with 3 S at 2.41 Å and 1 Sn at 2.68 Å. From it, that site's other neighbours are 3 S at 3.87 and 3.91 (×2) Å. One Sn lies 1.34 Å along the normal from a site of Sn, with 3 S at 2.41 Å and 1 Sn at 2.68 Å."], "host_values": {"lattice_constants_Å": {"HSE06": [3.66], "r²SCAN+rVV10": [3.655], "rev-vdW-DF2": [3.683]}, "bonds_in_HSE06_Å": {"Sn–S": [2.56]}, "band_gap_eV": {"HSE06": 2.52, "screened hybrid": 3.58, "r²SCAN+rVV10": 1.95, "rev-vdW-DF2": 1.48, "r²SCAN+rVV10 with spin–orbit coupling": 1.96, "G₀W₀ from r²SCAN, on HSE06's structure": 3.38}, "valence_band_from_the_vacuum_eV": {"HSE06": -7.44, "screened hybrid": -8.03, "r²SCAN+rVV10": -7.11, "rev-vdW-DF2": -6.95, "r²SCAN+rVV10 with spin–orbit coupling": -7.11}, "static_screening_length_in_r²SCAN+rVV10_Å": 46.2, "carriers_trapped_by_the_perfect_sheet": {"about": "In the same cells and methods, the sheet with no defect was searched for a pair of holes or of electrons that traps itself, from joined atoms and broken bonds, and in HSE06 for a single carrier, from a few distortions. A positive depth means that they are lower trapped than in the band, and a negative one that the state is metastable. No barrier to trapping was calculated, and none of this was checked against a measurement.", "states": [{"carriers": "two holes", "structure_in_HSE06": "Of the host's atoms, these have drawn together: S–S from 3.66 to 2.11 Å. Of the host's atoms, these have drawn apart: S–Sn from 2.56 to 3.73 Å and S–Sn from 2.56 to 3.74 Å. The sheet bends by 0.2 Å across the cell.", "transition": "(+2/0)", "above_the_valence_band_eV": {"HSE06": 0.08, "screened hybrid": 0.51, "r²SCAN+rVV10": -0.37}}]}, "formation_energy_eV_per_formula_unit": {"HSE06": -1.36, "r²SCAN+rVV10": -1.38, "rev-vdW-DF2": -1.11}}, "formation_energy_when_neutral_eV": {"caution": "Some of these results are doubtful; see the notes after them.", "from α-Sn": {"HSE06": 2.2, "r²SCAN+rVV10": 2.27, "rev-vdW-DF2": 1.57}, "Sn-rich": {"HSE06": 2.2, "r²SCAN+rVV10": 2.27, "rev-vdW-DF2": 1.57}, "S-rich": {"HSE06": 3.55, "r²SCAN+rVV10": 3.65, "rev-vdW-DF2": 2.68}, "notes_on_the_results": {"caution": ["At the charge 0 the same atoms were 1.2 eV lower as another defect, in HSE06, which isn't counted."]}}, "energy_released_as_the_free_neutral_atom_joins_the_sheet_eV": {"HSE06": 0.96, "r²SCAN+rVV10": 1.19, "rev-vdW-DF2": 1.72}, "charge_with_the_Fermi_level_at_mid_gap": {"HSE06": "+2 or +1", "screened hybrid": "+2 or +1", "r²SCAN+rVV10": "+1", "rev-vdW-DF2": "+1"}, "charges_stable_within_the_gap": {"HSE06": [2, 1, 0], "screened hybrid": [2, 1, 0, -1]}, "charge_transition_levels": [{"transition": "(+2/+1)", "caution": "Some of these results are doubtful; see the notes after them.", "from_the_vacuum_eV": {"HSE06": -6.15, "screened hybrid": -6.21, "r²SCAN+rVV10": -6.25, "rev-vdW-DF2": -6.52, "r²SCAN+rVV10 with spin–orbit coupling": -6.25}, "above_the_valence_band_eV": {"HSE06": 1.29, "screened hybrid": 1.81, "r²SCAN+rVV10": 0.86, "rev-vdW-DF2": 0.42, "r²SCAN+rVV10 with spin–orbit coupling": 0.86}, "below_the_conduction_band_eV": {"HSE06": 1.24, "screened hybrid": 1.77, "r²SCAN+rVV10": 1.09, "rev-vdW-DF2": 1.06, "r²SCAN+rVV10 with spin–orbit coupling": 1.09}, "notes_on_the_results": {"caution": ["In rev-vdW-DF2 a carrier spreads over the cell, unlike in HSE06. At the charge +1, r²SCAN+rVV10 has another shape or spin than HSE06, and rev-vdW-DF2 starts from that. At the charge +2 the same atoms were 0.9 eV lower as another defect, in r²SCAN+rVV10's rough search, which isn't counted. At the charge +1 the same atoms were 1.2 eV lower as another defect, in r²SCAN+rVV10's rough search, which isn't counted."]}}, {"transition": "(+1/0)", "caution": "Some of these results are doubtful; see the notes after them.", "from_the_vacuum_eV": {"HSE06": -5.83, "screened hybrid": -5.83, "r²SCAN+rVV10": -5.77, "rev-vdW-DF2": -5.95, "r²SCAN+rVV10 with spin–orbit coupling": -5.76}, "above_the_valence_band_eV": {"HSE06": 1.62, "screened hybrid": 2.19, "r²SCAN+rVV10": 1.35, "rev-vdW-DF2": 0.99, "r²SCAN+rVV10 with spin–orbit coupling": 1.35}, "below_the_conduction_band_eV": {"HSE06": 0.91, "screened hybrid": 1.39, "r²SCAN+rVV10": 0.61, "rev-vdW-DF2": 0.49, "r²SCAN+rVV10 with spin–orbit coupling": 0.61}, "notes_on_the_results": {"caution": ["In rev-vdW-DF2 a carrier spreads over the cell, unlike in HSE06. At the charge +1, r²SCAN+rVV10 has another shape or spin than HSE06, and rev-vdW-DF2 starts from that. At the charge +1 the same atoms were 1.2 eV lower as another defect, in r²SCAN+rVV10's rough search, which isn't counted. At the charge 0 the same atoms were 1.2 eV lower as another defect, in HSE06, which isn't counted."]}}, {"transition": "(0/-1)", "caution": "Some of these results are doubtful; see the notes after them.", "from_the_vacuum_eV": {"HSE06": -4.77, "screened hybrid": -4.81}, "above_the_valence_band_eV": {"HSE06": 2.67, "screened hybrid": 3.22}, "below_the_conduction_band_eV": {"HSE06": -0.15, "screened hybrid": 0.37}, "notes_on_the_results": {"caution": ["At the charge 0 the same atoms were 1.2 eV lower as another defect, in HSE06, which isn't counted. At the charge -1 the same atoms were 0.5 eV lower as another defect, in r²SCAN+rVV10's rough search, which isn't counted."]}}, {"transition": "(-1/-2)", "caution": "Some of these results are doubtful; see the notes after them.", "from_the_vacuum_eV": {"HSE06": -4.44, "screened hybrid": -4.44}, "above_the_valence_band_eV": {"HSE06": 3.01, "screened hybrid": 3.58}, "below_the_conduction_band_eV": {"HSE06": -0.48, "screened hybrid": 0.0}, "notes_on_the_results": {"caution": ["At the charge -1 the same atoms were 0.5 eV lower as another defect, in r²SCAN+rVV10's rough search, which isn't counted."]}}], "agreement_of_the_methods": "HSE06, r²SCAN+rVV10 and rev-vdW-DF2 agree on the sign of the formation energy from the elements, and span 0.70 eV, or 31% of the largest. HSE06, screened hybrid, r²SCAN+rVV10 and rev-vdW-DF2 agree on its charge at mid-gap, though a level lies close to there. From the vacuum, the 4 functionals' (+2/+1) levels span 0.37 eV, or 15% of HSE06's gap. From the vacuum, the 4 functionals' (+1/0) levels span 0.18 eV, or 7% of HSE06's gap. From the vacuum, the 2 functionals' (0/-1) levels span 0.04 eV, or 2% of HSE06's gap. From the vacuum, the 2 functionals' (-1/-2) levels span 0.00 eV, or 0% of HSE06's gap.", "states": [{"charge": 2, "method": "HSE06", "net_spin_μB": 0, "structure": "One Sn lies 1.34 Å along the normal from a site of Sn, with 3 S at 2.41 Å and 1 Sn at 2.67 Å. From it, that site's other neighbours are 3 S at 3.87 Å. One Sn lies 1.34 Å along the normal from a site of Sn, with 3 S at 2.41 Å and 1 Sn at 2.67 Å.", "Bader_charges_e": ["Sn +1.21", "Sn +1.21"], "one_electron_levels_in_the_gap_eV": {"HSE06": ["0.20: filled, 68% on S, 32% on Sn"], "r²SCAN+rVV10 with spin–orbit coupling": ["0.10 (×2): filled"]}, "charge_correction_eV": 2.51, "nearest_atoms": ["Sn 0.00 0.00 1.34", "Sn 0.00 0.00 -1.34", "S 2.06 1.19 -1.72", "S 0.00 2.38 1.72", "S -2.06 -1.19 1.72", "S 0.00 -2.38 -1.71", "S 2.06 -1.19 1.71", "S -2.06 1.19 -1.71", "Sn -1.87 3.25 0.00", "Sn 1.87 -3.25 0.00", "Sn -3.75 0.00 0.00", "Sn 3.75 0.00 0.00", "Sn 1.88 3.25 0.00", "Sn -1.88 -3.25 0.00"]}, {"charge": 1, "method": "HSE06", "net_spin_μB": 1, "structure": "One Sn lies 1.34 Å along the normal and 0.06 Å sideways from a site of Sn, with 3 S at 2.38 and 2.42 (×2) Å and 1 Sn at 2.68 Å. From it, that site's other neighbours are 3 S at 3.82, 3.87 and 4.02 Å. One Sn lies 1.34 Å along the normal and 0.06 Å sideways from a site of Sn, with 3 S at 2.38 and 2.42 (×2) Å and 1 Sn at 2.68 Å.", "largest_moments_μB": ["Sn 0.26", "S 0.13", "S 0.13", "S 0.09", "S 0.09", "S 0.05", "S 0.05"], "Bader_charges_e": ["Sn +1.20", "Sn +1.20"], "one_electron_levels_in_the_gap_eV": {"HSE06": ["0.24: up, filled, 68% on S, 32% on Sn", "1.65: up, filled, 66% on S, 34% on Sn", "0.28: down, filled, 69% on S, 31% on Sn", "2.32: down, empty, 64% on S, 36% on Sn"], "r²SCAN+rVV10 with spin–orbit coupling": ["0.12 (×2): filled", "1.72: filled"]}, "charge_correction_eV": 0.66, "nearest_atoms": ["Sn 0.01 0.03 1.34", "Sn -0.03 0.00 -1.34", "S 0.20 2.32 1.93", "S -2.11 0.99 -1.94", "S 2.07 1.16 -1.68", "S -2.04 -1.21 1.68", "S 2.06 -1.22 1.67", "S 0.03 -2.40 -1.67", "Sn -1.85 -3.26 0.02", "Sn 3.75 -0.03 -0.02", "Sn 1.89 -3.27 0.00", "Sn 1.87 3.22 0.11", "Sn -3.73 -0.01 -0.11", "Sn -1.86 3.22 -0.01"], "next_states_found": [{"higher_by_eV": {"HSE06": 0.1}, "net_spin_μB": 1, "structure": "One Sn lies 1.34 Å along the normal from a site of Sn, with 3 S at 2.40 Å and 1 Sn at 2.67 Å. From it, that site's other neighbours are 3 S at 3.85 and 3.89 (×2) Å. One Sn lies 1.34 Å along the normal from a site of Sn, with 3 S at 2.40 Å and 1 Sn at 2.67 Å."}]}, {"charge": 0, "method": "HSE06", "net_spin_μB": 0, "structure": "One Sn lies 1.34 Å along the normal and 0.16 Å sideways from a site of Sn, with 3 S at 2.36, 2.44 and 2.46 Å and 1 Sn at 2.69 Å. From it, that site's other neighbours are 3 S at 3.79, 3.87 and 4.18 Å. One Sn lies 1.34 Å along the normal and 0.16 Å sideways from a site of Sn, with 3 S at 2.36, 2.44 and 2.46 Å and 1 Sn at 2.69 Å. Of the host's atoms, these have drawn apart: S–Sn from 2.56 to 3.20 Å (×2). The sheet bends by 0.1 Å across the cell.", "Bader_charges_e": ["Sn +1.20", "Sn +1.20"], "one_electron_levels_in_the_gap_eV": {"HSE06": ["0.28: filled, 71% on S, 29% on Sn", "1.39: filled, 66% on S, 34% on Sn"], "r²SCAN+rVV10 with spin–orbit coupling": ["0.20 (×2): filled", "1.36 (×2): filled"]}, "nearest_atoms": ["Sn 0.07 -0.01 1.35", "Sn -0.02 -0.07 -1.34", "S -0.48 -2.25 -2.15", "S 2.18 -0.71 2.15", "S 2.01 1.22 -1.66", "S -2.06 -1.13 1.67", "S -0.05 2.42 1.62", "S -2.07 1.25 -1.61", "Sn 1.76 -3.04 0.01", "Sn -1.90 3.29 0.00", "Sn 1.82 3.29 -0.05", "Sn -3.76 0.07 0.05", "Sn -1.92 -3.19 -0.18", "Sn 3.72 0.07 0.18"], "next_states_found": [{"higher_by_eV": {"HSE06": 0.5}, "net_spin_μB": 2, "structure": "One Sn lies 1.34 Å along the normal from a site of Sn, with 3 S at 2.40 Å and 1 Sn at 2.67 Å. From it, that site's other neighbours are 3 S at 3.89 Å. One Sn lies 1.33 Å along the normal from a site of Sn, with 3 S at 2.40 Å and 1 Sn at 2.67 Å."}]}, {"charge": -1, "method": "HSE06", "net_spin_μB": 1, "structure": "One Sn lies 1.35 Å along the normal and 0.11 Å sideways from a site of Sn, with 3 S at 2.37, 2.41 and 2.45 Å and 1 Sn at 2.69 Å. From it, that site's other neighbours are 3 S at 3.82, 3.88 and 4.21 Å. One Sn lies 1.34 Å along the normal and 0.17 Å sideways from a site of Sn, with 3 S at 2.37, 2.40 and 2.47 Å and 1 Sn at 2.69 Å. Of the host's atoms, these have drawn apart: S–Sn from 2.56 to 3.15 Å and S–Sn from 2.56 to 3.20 Å.", "largest_moments_μB": ["Sn 0.24", "S 0.12", "S 0.11", "S 0.10", "S 0.10", "S 0.06", "S 0.06"], "Bader_charges_e": ["Sn +1.20", "Sn +1.19"], "one_electron_levels_in_the_gap_eV": {"HSE06": ["0.11: up, filled, 92% on S, 8% on Sn", "0.34: up, filled, 70% on S, 30% on Sn", "1.42: up, filled, 67% on S, 33% on Sn", "1.85: up, filled, 67% on S, 33% on Sn", "0.12: down, filled, 92% on S, 8% on Sn", "0.37: down, filled, 70% on S, 30% on Sn", "1.42: down, filled, 67% on S, 33% on Sn"]}, "charge_correction_eV": 0.54, "nearest_atoms": ["Sn 0.05 0.03 1.35", "Sn 0.00 -0.09 -1.34", "S -0.50 -2.27 -2.13", "S 2.16 -0.73 2.10", "S 2.06 1.06 -1.80", "S -0.21 2.38 1.80", "S -2.07 -1.17 1.63", "S -2.07 1.24 -1.59", "Sn 1.77 -3.04 0.00", "Sn -1.89 3.27 0.07", "Sn -3.75 0.05 0.03", "Sn 1.83 3.26 -0.03", "Sn 3.70 0.06 0.11", "Sn -1.92 -3.20 -0.17"]}, {"charge": -2, "method": "HSE06", "net_spin_μB": 0, "structure": "One Sn lies 1.35 Å along the normal and 0.14 Å sideways from a site of Sn, with 3 S at 2.38 (×2) and 2.49 Å and 1 Sn at 2.71 Å. From it, that site's other neighbours are 3 S at 3.77, 4.04 and 4.23 Å. One Sn lies 1.34 Å along the normal and 0.14 Å sideways from a site of Sn, with 3 S at 2.38 (×2) and 2.49 Å and 1 Sn at 2.71 Å. Of the host's atoms, these have drawn apart: S–Sn from 2.56 to 3.11 Å, S–Sn from 2.56 to 3.12 Å, S–Sn from 2.56 to 3.18 Å and S–Sn from 2.56 to 3.19 Å.", "Bader_charges_e": ["Sn +1.19", "Sn +1.19"], "one_electron_levels_in_the_gap_eV": {"HSE06": ["0.18: filled, 92% on S, 8% on Sn", "0.21: filled, 92% on S, 8% on Sn", "0.42: filled, 71% on S, 29% on Sn", "1.46: filled, 67% on S, 33% on Sn", "1.49: filled, 67% on S, 33% on Sn"], "r²SCAN+rVV10 with spin–orbit coupling": ["0.15 (×2): filled", "0.18 (×2): filled", "0.32 (×2): filled", "1.43 (×2): filled", "1.47 (×2): filled"]}, "charge_correction_eV": 2.32, "nearest_atoms": ["Sn 0.04 0.10 1.35", "Sn 0.03 -0.10 -1.35", "S 2.14 0.76 -2.03", "S 2.14 -0.76 2.03", "S -0.51 2.30 2.08", "S -0.52 -2.30 -2.08", "S -2.07 -1.22 1.57", "S -2.07 1.22 -1.57", "Sn 1.77 -3.08 -0.01", "Sn 1.77 3.09 0.00", "Sn -3.76 0.00 0.00", "Sn -1.92 3.23 0.15", "Sn -1.92 -3.23 -0.16", "Sn 3.70 0.00 0.00"]}], "lowest_neutral_shapes_of_the_search": [{"method": "r²SCAN+rVV10, roughly, in the small cell", "above_the_lowest_eV": 0.0, "net_spin_μB": 0, "structure": "One Sn lies 1.35 Å along the normal and 0.16 Å sideways from a site of Sn, with 3 S at 2.37, 2.44 and 2.46 Å and 1 Sn at 2.70 Å. From it, that site's other neighbours are 3 S at 3.79, 3.90 and 4.19 Å. One Sn lies 1.35 Å along the normal and 0.16 Å sideways from a site of Sn, with 3 S at 2.37, 2.44 and 2.46 Å and 1 Sn at 2.70 Å. Of the host's atoms, these have drawn apart: S–Sn from 2.57 to 3.15 Å (×2)."}, {"method": "r²SCAN+rVV10, roughly, in the small cell", "above_the_lowest_eV": 0.3, "net_spin_μB": 0, "structure": "One Sn lies 1.35 Å along the normal from a site of Sn, with 3 S at 2.40 (×2) and 2.43 Å and 1 Sn at 2.69 Å. From it, that site's other neighbours are 3 S at 3.83 and 4.00 (×2) Å. One Sn lies 1.34 Å along the normal from a site of Sn, with 3 S at 2.40 (×2) and 2.43 Å and 1 Sn at 2.69 Å."}], "the_same_neutral_atoms_as_another_defect": {"lower_by_eV": {"HSE06": 1.21, "r²SCAN+rVV10": 1.24}, "method": "HSE06", "net_spin_μB": 0, "structure": "One Sn lies 1.09 Å beyond the sheet's outer plane of atoms, in line with a site of Sn along the normal, with 3 S at 2.75 Å and 1 Sn at 2.87 Å. Of the host's atoms, these have drawn apart: S–Sn from 2.56 to 3.28 Å (×3). The sheet bends by 0.1 Å across the cell."}, "run_times": ["r²SCAN+rVV10 single point in our DFT code (36 atoms): 12 s on 4 vCPUs (AMD EPYC).", "r²SCAN+rVV10 rough relaxations of the search, up to eight in turn, in our DFT code, 14 runs (37 atoms): 100 to 1,060 s each on 4 vCPUs (AMD EPYC, Intel Xeon).", "relaxations with a learned potential, and not DFT (37 atoms): 16 s on one shared H100.", "relaxations with the learned potential PET-MAD, and not DFT (37 atoms): 366 s on 16 vCPUs (AMD EPYC).", "r²SCAN+rVV10 single point in our DFT code, 6 runs (108 to 109 atoms): 26 to 61 s each on 16 vCPUs (AMD EPYC, Intel Xeon).", "r²SCAN+rVV10 relaxation in our DFT code, 12 runs (109 atoms): 64 to 388 s each on 16 vCPUs (AMD EPYC, Intel Xeon).", "HSE06 single point in our DFT code (108 atoms): 14 s on one H100.", "HSE06 relaxation in our DFT code, 14 runs (109 atoms): 11 to 29 s each on one H100.", "r²SCAN+rVV10 search for a lower electronic state in our DFT code, 6 runs (109 atoms): 73 to 281 s each on 16 vCPUs (AMD EPYC, Intel Xeon).", "HSE06 search for a lower electronic state in our DFT code, 7 runs (109 atoms): 26 to 44 s each on one H100.", "screened hybrid single point in our DFT code (108 atoms): 26 s on one H200.", "screened hybrid single point with a search for a lower electronic state in our DFT code, 5 runs (109 atoms): 32 to 91 s each on one H100.", "rev-vdW-DF2 single point in our DFT code (108 atoms): 23 s on 16 vCPUs (AMD EPYC).", "rev-vdW-DF2 relaxation with a search for a lower electronic state in our DFT code, 5 runs (109 atoms): 52 to 179 s each on 16 vCPUs (AMD EPYC, Intel Xeon).", "r²SCAN+rVV10 spin–orbit single point in our DFT code (108 atoms): 13 s on one H200.", "r²SCAN+rVV10 spin–orbit single point with a search for a lower electronic state in our DFT code, 4 runs (109 atoms): 10 to 27 s each on one H100."]}